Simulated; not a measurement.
{"material": "amorphous SiO₂/largely crystalline HfO₂ with an oxide layer of 75% Li and 25% Na", "family": "dipole layers between amorphous silica and largely crystalline hafnia", "design": {"dopant": "Li", "codopant": "Na", "share": 25}, "added_cations_1e14_per_cm2": {"Li": 5.44, "Na": 1.81}, "method": "Learned potentials made this structure. NEP89 quenched the two films, and PET-MAD relaxed them, and then, with every mass set to 25 u, melted the middle of the stack at 5000 K, held it at 3200 K for 4.5 ps, cooled it to 1400 K in 9 ps and then to 100 K, and relaxed it. r²SCAN at 500 eV (PAW, Γ point, dipole correction) then relaxed it for up to 12 steps, towards 0.12 eV/Å. Atoms tagged 0 stayed where the potentials put them, and those tagged 2 moved as one body. The undoped stacks' and crystalline oxides' values were calculated beforehand in the DFT code, with the same PAW files. A threshold shift is the vacuum step of a blank, which is the same stack with a layer of HfO₂, less this stack's.", "check_against_measurements": "This method missed its check: for six elements, differences between mean shifts were 0.32 V off, where 0.25 was allowed and predicting no change gives 0.44. That supports a large change's direction, and not its size. The other quantities are unchecked. No measured shift was compared for Li. No measured shift was compared for Na.", "limits": "There is no silicon channel, gate metal or fixed charge, and the layer was put at the interface by hand. The potentials have no explicit long-range electrostatics. PET-MAD's energies favour large dipoles more than r²SCAN's do, so it probably exaggerates differences between layers. The slab's free faces can set its gap. The melt's height is fixed by an assumed volume for each oxide, which the added thickness mostly repeats.", "note": "This is one small glass. Its step scatters from glass to glass by 0.6 to 1.2 V, depending on the layer, so only the mean of many is a prediction. A state's shares are as the DFT code divides it among the atoms, and another division would give other shares.", "zero_of_the_shifts": "The blank only adds HfO₂ to HfO₂, which should shift nothing, yet its vacuum step lies 0.26 ± 0.05 V from that of the stack with no layer, for an unknown cause. So the zero of these shifts is unsure by about that much, and those from the blank were mostly more negative than the measured ones.", "threshold_shift_of_all_cells_V": {"mean": -1.028, "standard_error": 0.078, "cells": 127, "mean_from_the_stack_with_no_layer": -0.762}, "r2SCAN": {"vacuum_step_hafnia_less_silica_eV": -0.802, "slab_gap_eV": 4.341, "highest_filled_state_shares": {"O": 0.93, "Si": 0.02, "Hf": 0.01, "Na": 0.0, "Li": 0.03}, "lowest_empty_state_shares": {"O": 0.41, "Si": 0.0, "Hf": 0.59, "Na": 0.0, "Li": 0.0}, "threshold_shift_V": -0.536, "largest_force_left_eV_per_angstrom": 0.09, "dopants": {"Li": {"effective_coordination_number": 2.53, "oxygen_bond_angstrom": 1.932, "share_of_its_oxygens_on_Si": 0.79, "share_of_its_oxygens_on_Hf": 0.5}, "Na": {"effective_coordination_number": 4.92, "oxygen_bond_angstrom": 2.553, "share_of_its_oxygens_on_Si": 0.8, "share_of_its_oxygens_on_Hf": 0.5}}, "Si_O_Si_bridges": 43, "oxygens_on_one_Si": 11, "O_O_bonds": 0}, "structure_from_the_learned_potentials": {"cell_angstrom": [10.5, 10.5, 28.0], "elements": "O Si O O O O Si O O O Si O O O Si O O Si O Si O Si O O O Si O Si Si O Si Si O O O O Si O O O O O Si O O O O O Si Si Si Si O O O O O O O O Si O O Si Si Si O O Si O Si O Hf O O O Hf Hf Hf O O O Hf Hf O O O Hf Hf O O Hf O O O O Hf O O Hf Hf Hf O O O O O O Hf O Hf O O O O O Hf O Hf Hf O Hf O Hf O O O O O O Hf O Hf O O O O O Hf Hf O O O O Na Li Na O O O Li Li O Li Li Li", "tags": "101011110110010110111010100010111101110000100001001010100100000101101100222222211122122112121111122112221122211121212121212121212211221212111211111111111111", "positions_angstrom": [[6.546, 2.012, 11.25], [9.276, 6.598, 9.042], [9.934, 8.984, 11.256], [2.996, 5.014, 5.325], [8.819, 3.153, 10.352], [10.295, 6.792, 12.625], [10.244, 5.196, 13.037], [10.371, 0.352, 12.951], [1.563, 6.036, 7.056], [8.778, 6.566, 10.615], [10.452, 0.167, 11.332], [9.256, 2.443, 7.61], [2.486, 1.594, 9.049], [6.59, 1.677, 15.462], [8.118, 1.306, 7.498], [0.552, 1.921, 11.12], [5.484, 5.241, 10.187], [5.619, 5.34, 8.596], [3.972, 0.834, 11.156], [2.824, 0.371, 10.075], [0.789, 5.141, 14.28], [3.418, 9.474, 7.579], [4.221, 3.354, 11.543], [8.483, 7.932, 8.524], [6.761, 10.24, 13.371], [4.455, 5.193, 6.028], [5.246, 6.572, 5.666], [1.819, 4.564, 6.392], [5.857, 0.703, 14.375], [4.248, 5.209, 7.686], [4.988, 1.939, 11.761], [10.49, 3.258, 10.47], [4.537, 5.822, 18.977], [8.777, 4.655, 13.421], [0.328, 7.123, 8.988], [7.151, 8.628, 15.364], [0.854, 0.254, 14.246], [5.389, 5.352, 12.718], [0.644, 3.569, 8.897], [4.739, 2.2, 7.742], [10.146, 8.079, 6.614], [4.772, 8.794, 7.003], [9.209, 7.701, 11.81], [6.522, 4.073, 8.077], [7.016, 1.912, 6.464], [3.622, 9.763, 9.182], [6.17, 6.789, 8.124], [8.923, 0.615, 10.805], [5.922, 2.996, 6.986], [5.887, 7.631, 6.75], [7.903, 1.759, 10.354], [8.675, 8.676, 7.098], [5.028, 1.69, 13.371], [8.685, 10.321, 7.147], [1.475, 10.234, 10.71], [0.257, 4.085, 6.289], [2.465, 3.141, 6.914], [0.302, 4.475, 11.583], [2.119, 8.528, 7.432], [7.323, 1.287, 8.913], [10.026, 3.853, 7.743], [3.101, 0.407, 6.846], [5.366, 3.873, 5.726], [5.048, 6.248, 14.056], [0.922, 7.451, 7.495], [6.787, 8.645, 13.793], [7.924, 7.924, 12.827], [9.201, 5.213, 8.143], [4.408, 4.988, 11.416], [3.078, 5.775, 11.345], [3.167, 1.871, 7.594], [7.318, 8.254, 6.26], [9.946, 2.347, 21.145], [8.591, 9.351, 22.606], [3.34, 5.847, 22.616], [8.59, 5.846, 22.607], [9.958, 5.846, 21.139], [7.289, 4.094, 22.245], [9.958, 9.348, 21.137], [9.374, 5.832, 18.939], [4.915, 10.086, 15.099], [9.65, 7.876, 16.888], [2.044, 7.596, 22.246], [7.295, 7.597, 22.237], [4.47, 7.584, 16.869], [8.532, 0.611, 20.656], [6.141, 2.349, 22.674], [0.693, 2.267, 16.92], [8.591, 7.687, 18.5], [3.282, 4.089, 20.665], [9.643, 3.588, 16.719], [2.036, 0.599, 22.253], [1.972, 3.88, 16.543], [4.542, 9.252, 18.904], [2.158, 5.801, 18.095], [1.993, 9.274, 18.709], [5.738, 9.198, 16.99], [0.888, 2.347, 22.675], [5.811, 4.095, 20.861], [5.802, 2.447, 17.307], [3.09, 4.021, 18.454], [4.706, 5.847, 21.143], [0.562, 4.094, 20.862], [6.15, 5.852, 22.665], [4.819, 0.648, 17.268], [0.228, 9.539, 15.113], [3.295, 7.599, 20.661], [5.81, 0.601, 20.861], [4.694, 2.348, 21.152], [9.864, 2.365, 19.034], [3.198, 0.538, 18.54], [7.348, 9.725, 18.041], [6.152, 9.346, 22.667], [4.539, 2.418, 19.015], [5.821, 7.599, 20.849], [9.904, 0.594, 17.076], [7.289, 0.6, 22.244], [7.366, 2.189, 18.465], [4.706, 9.349, 21.145], [0.619, 9.295, 17.117], [3.332, 2.35, 22.634], [3.11, 7.601, 18.433], [8.533, 4.088, 20.657], [8.7, 3.964, 18.416], [0.899, 5.851, 22.67], [1.862, 7.708, 16.568], [3.34, 9.35, 22.617], [2.032, 0.466, 16.847], [0.562, 0.601, 20.862], [3.281, 0.611, 20.666], [5.605, 5.822, 17.182], [3.562, 6.023, 14.676], [2.037, 4.094, 22.252], [8.582, 2.349, 22.625], [7.06, 4.405, 17.3], [0.573, 7.598, 20.852], [4.525, 4.012, 16.969], [8.546, 7.599, 20.652], [8.654, 0.617, 18.59], [1.932, 5.776, 15.819], [9.786, 9.348, 19.036], [0.898, 9.344, 22.668], [2.011, 2.306, 18.59], [6.143, 5.818, 15.161], [8.937, 2.218, 14.438], [1.45, 6.287, 10.899], [2.012, 2.613, 12.974], [5.349, 7.823, 13.574], [0.658, 1.77, 14.912], [6.812, 7.262, 17.814], [7.402, 5.037, 12.109], [9.081, 8.585, 15.292], [2.396, 0.067, 13.885], [3.679, 9.233, 13.803], [3.269, 0.469, 15.471], [7.919, 4.944, 15.209]]}, "structure_after_r2SCAN": {"cell_angstrom": [10.5, 10.5, 28.0], "elements": "O Si O O O O Si O O O Si O O O Si O O Si O Si O Si O O O Si O Si Si O Si Si O O O O Si O O O O O Si O O O O O Si Si Si Si O O O O O O O O Si O O Si Si Si O O Si O Si O Hf O O O Hf Hf Hf O O O Hf Hf O O O Hf Hf O O Hf O O O O Hf O O Hf Hf Hf O O O O O O Hf O Hf O O O O O Hf O Hf Hf O Hf O Hf O O O O O O Hf O Hf O O O O O Hf Hf O O O O Na Li Na O O O Li Li O Li Li Li", "tags": "101011110110010110111010100010111101110000100001001010100100000101101100222222211122122112121111122112221122211121212121212121212211221212111211111111111111", "positions_angstrom": [[6.619, 1.988, 11.257], [9.276, 6.598, 9.042], [10.01, 8.926, 11.158], [2.996, 5.014, 5.325], [8.876, 3.126, 10.378], [10.617, 6.718, 12.477], [10.568, 5.128, 12.957], [10.565, 0.199, 12.923], [1.563, 6.036, 7.056], [8.863, 6.474, 10.611], [10.517, 0.11, 11.29], [9.256, 2.443, 7.61], [2.486, 1.594, 9.049], [7.074, 1.462, 15.204], [8.118, 1.306, 7.498], [0.585, 1.867, 11.116], [5.469, 5.194, 10.157], [5.619, 5.34, 8.596], [4.038, 0.857, 11.099], [2.861, 0.379, 10.075], [1.186, 5.005, 14.124], [3.418, 9.474, 7.579], [4.307, 3.311, 11.663], [8.483, 7.932, 8.524], [7.023, 10.047, 13.164], [4.455, 5.193, 6.028], [5.246, 6.572, 5.666], [1.819, 4.564, 6.392], [6.188, 0.505, 14.223], [4.248, 5.209, 7.686], [5.072, 1.881, 11.786], [10.557, 3.21, 10.452], [5.168, 5.508, 18.758], [9.126, 4.574, 13.36], [0.328, 7.123, 8.988], [7.634, 8.527, 15.228], [1.298, -0.018, 13.988], [5.762, 5.206, 12.622], [0.644, 3.569, 8.897], [4.739, 2.2, 7.742], [10.146, 8.079, 6.614], [4.772, 8.794, 7.003], [9.434, 7.592, 11.745], [6.522, 4.073, 8.077], [7.016, 1.912, 6.464], [3.622, 9.763, 9.182], [6.17, 6.789, 8.124], [8.977, 0.57, 10.789], [5.922, 2.996, 6.986], [5.887, 7.631, 6.75], [7.957, 1.723, 10.356], [8.675, 8.676, 7.098], [5.198, 1.498, 13.364], [8.685, 10.321, 7.147], [1.511, 10.204, 10.637], [0.257, 4.085, 6.289], [2.465, 3.141, 6.914], [0.534, 4.406, 11.497], [2.119, 8.528, 7.432], [7.323, 1.287, 8.913], [10.026, 3.853, 7.743], [3.101, 0.407, 6.846], [5.366, 3.873, 5.726], [5.488, 6.049, 13.997], [0.922, 7.451, 7.495], [7.112, 8.498, 13.706], [8.219, 7.714, 12.808], [9.201, 5.213, 8.143], [4.571, 4.93, 11.496], [3.278, 5.779, 11.601], [3.167, 1.871, 7.594], [7.318, 8.254, 6.26], [10.668, 2.032, 20.899], [9.313, 9.036, 22.36], [4.062, 5.531, 22.37], [9.312, 5.531, 22.361], [10.681, 5.53, 20.892], [8.011, 3.779, 21.999], [10.68, 9.033, 20.891], [10.067, 5.518, 18.686], [5.283, 9.901, 14.989], [10.29, 7.554, 16.622], [2.766, 7.281, 22.0], [8.018, 7.282, 21.991], [5.111, 7.308, 16.691], [9.254, 0.296, 20.409], [6.863, 2.034, 22.428], [1.353, 1.956, 16.748], [9.271, 7.38, 18.263], [4.004, 3.774, 20.418], [10.299, 3.286, 16.472], [2.758, 0.284, 22.007], [2.581, 3.593, 16.348], [5.207, 8.926, 18.721], [2.762, 5.508, 17.919], [2.671, 9.014, 18.48], [6.356, 8.936, 16.873], [1.61, 2.032, 22.429], [6.533, 3.779, 20.615], [6.464, 2.202, 17.096], [3.752, 3.731, 18.236], [5.428, 5.532, 20.897], [1.285, 3.779, 20.616], [6.873, 5.537, 22.419], [5.597, 0.354, 17.192], [0.773, 9.256, 14.904], [4.017, 7.284, 20.415], [6.532, 0.286, 20.615], [5.416, 2.033, 20.906], [10.572, 2.061, 18.772], [3.874, 0.247, 18.3], [8.038, 9.362, 17.888], [6.874, 9.03, 22.421], [5.223, 2.17, 18.79], [6.543, 7.283, 20.603], [10.526, 0.31, 16.82], [8.011, 0.284, 21.998], [8.066, 1.89, 18.204], [5.428, 9.033, 20.899], [1.261, 9.011, 16.883], [4.054, 2.035, 22.388], [3.746, 7.31, 18.23], [9.255, 3.773, 20.41], [9.375, 3.658, 18.162], [1.621, 5.535, 22.423], [2.493, 7.432, 16.4], [4.062, 9.035, 22.371], [2.7, 0.191, 16.6], [1.284, 0.286, 20.616], [4.003, 0.295, 20.42], [6.239, 5.544, 17.003], [4.034, 5.73, 14.628], [2.76, 3.779, 22.006], [9.305, 2.034, 22.378], [7.717, 4.118, 17.051], [1.295, 7.282, 20.606], [5.162, 3.73, 16.745], [9.268, 7.284, 20.406], [9.311, 0.301, 18.355], [2.386, 5.504, 15.707], [10.504, 9.042, 18.773], [1.62, 9.029, 22.422], [2.703, 1.994, 18.382], [6.674, 5.62, 14.988], [9.474, 1.918, 14.455], [1.693, 6.342, 11.044], [2.137, 2.818, 12.887], [5.692, 7.642, 13.56], [1.312, 1.489, 14.708], [7.487, 6.92, 17.629], [7.745, 4.877, 12.042], [9.606, 8.348, 15.083], [2.771, -0.316, 13.479], [4.043, 8.86, 13.74], [3.623, 0.424, 14.971], [8.355, 4.699, 15.077]]}, "run_times": ["melt and quench of 2 cells with the learned potential PET-MAD, 64 runs (156 atoms): 2,222 to 4,991 s each on 4 vCPUs (AMD EPYC, Intel Xeon).", "r²SCAN relaxation, 127 runs (156 atoms): 95 to 758 s each on 16 vCPUs (AMD EPYC, Intel Xeon).", "HSE06 single point, 4 runs (156 atoms): 324 to 595 s each on 16 vCPUs (AMD EPYC, Intel Xeon)."]}